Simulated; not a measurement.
{"step": "MoOCl4* → MoCl4* + O*", "face": "Mo₃Si(110)", "about": "Part of a network of reactions for the thermal atomic layer deposition of Mo3Si on itself. The slab was cut from the crystal at rev-vdW-DF2's lattice (a = 4.891 Å), and is 6.7 Å thick, with its lowest 44% of atoms held and Si outermost. In rev-vdW-DF2 it had the lowest surface energy of 15 endings of 5 low-index faces that aren't polar, each in its smallest cell, at chemical potentials midway between those of the film's equilibria with its two neighbouring solids. In rev-vdW-DF2's tests of this slab with Cl, CO and an adatom, a finer k-mesh than the energies' moved an energy of adsorption by up to 0.008 eV (0.5%), a wider cell (where the site was the same) by 0.005 eV (0.3%), and more held layers by 0.05 eV (3.1%), where the percentages are of those energies' mean size.", "method": "Plane-wave PAW DFT in our DFT code. rev-vdW-DF2 made the structures and vibrations, from starts that learned potentials proposed, and r²SCAN+rVV10, optB88-vdW and RPBE are single points on those structures. optB88-vdW is close kin to rev-vdW-DF2, so their agreement shows little, and RPBE has no dispersion, so it binds large fragments too weakly. A star marks what is adsorbed. Each fragment is alone in its cell on a clean face, where a film that grows is crowded and rough. Energies are electronic, with no zero-point energy unless they say so. The slab is Mo48Si24, with its lowest 32 atoms held, in a cell of 1.35 nm² by 25 Å, with a dipole correction. Its k-mesh is 2×2 shifted for structures and 3×3 shifted for energies, which are extrapolated from a Gaussian smearing of 0.2 eV. Each energy had a search for lower electronic states. rev-vdW-DF2's also tested for a magnet, and the other methods have spin only where it found one. Wavenumbers are with the slab held still, so by the reduced mass the stretch of a bond to one of its atoms is too low, by up to about half where that atom is much the lighter. Reactants and products are each at their lowest found, and apart, from runs that aren't among those timed here. For a metal complex that any cycle doses, a whole silane, H2, O2, O3 and N2O, that is only among the forms in which it lands from the gas. Free molecules and solids were relaxed in rev-vdW-DF2 too, in cells and meshes of their own, and each method has one cutoff for them and the slab. Atoms count as bonded within 1.22 times the sum of their covalent radii plus 0.1 Å, and hollows of different stacking aren't told apart.", "search": "The learned potential PET-MAD began 18 scans and 40 guesses with the bonds half made, and refined the lowest, which it also tried at 24 other places. Another learned potential climbed from 32 copies of the lowest tops. DFT tried 4 of the lowest paths, and a lower one may exist. Moves between sites and conformers are taken to be faster than the step. One calculator jumped between all these structures, which is the likely cause of any warning on its trajectory's energy.", "known_errors": ["Against 15 barriers of small molecules on Ru, Rh, Ir and NiAl, derived from measurements (three are those of functionals that match molecular beams, one of them RPBE), the mean absolute error was 0.41 eV (46% of the mean size) in rev-vdW-DF2, 0.50 (55%) in r²SCAN+rVV10, 0.35 (39%) in optB88-vdW and 0.16 (18%) in RPBE. On average rev-vdW-DF2 put the 7 from the gas 0.56 eV (77%) too low, the 5 splittings on the surface 0.29 eV (31%) too low and the 3 recombinations 0.28 eV (22%) too high. In rev-vdW-DF2, 29 differences between them of over 0.2 eV (0.87 on average) were 58% off, and 86% had the right sign. So rev-vdW-DF2 missed our pass mark (0.2 eV and 25%, with differences under 50% off and 85% right in sign). RPBE met it. Trends between faces are barely tested. No measured case had a halogen, a precursor or a large ligand, or was on Mo or a silicide.", "In all 26 whole reactions that were checked against tabulated enthalpies (of metal halides, carbonyls and RuO₄), all four methods put the way from the gaseous precursor to the film too far uphill, by a mean 1.6 to 1.9 eV a molecule (47% to 57% of the mean size). Their spread doesn't show this error, and how it's shared among the steps is unknown.", "A random 162 steps were searched again on PET-MAD alone, about three times as hard and from another seed. In rev-vdW-DF2 its top was over 0.1 eV lower (about 14% of a typical barrier) in 24, and that much higher in 11. Only 10 of the lower ones were converged saddles that lead to the products, and those were at most 0.5 eV lower.", "As a test of the program alone, VASP made r²SCAN+rVV10 single points on the same structures for 1099 steps of smaller fragments without spin. Its barriers differed from our DFT code's by a mean 0.004 eV (0.6% of their mean size), and by at most 0.03."], "outcome": "The top is a saddle that was converged on DFT's forces, with a negative curvature along its mode. DFT relaxations from its two sides gave the structures before and after it. Those could stop at 0.05 eV/Å, so either may be a shelf and no true minimum.", "top_above_the_reactants_eV": {"rev-vdW-DF2": 0.47, "r²SCAN+rVV10": 0.45, "optB88-vdW": 0.46, "RPBE": 0.45, "range": "0.02 eV, 4% of their mean size (0.02 eV without RPBE)"}, "top_above_the_free_molecule_eV": {"rev-vdW-DF2": -3.01, "r²SCAN+rVV10": -3.22, "optB88-vdW": -3.04, "RPBE": -1.19, "range": "2.03 eV, 78% of their mean size (0.21 eV without RPBE)", "signs": "agree"}, "reaction_energy_eV": {"rev-vdW-DF2": -0.13, "r²SCAN+rVV10": -0.05, "optB88-vdW": -0.12, "RPBE": -0.07, "range": "0.08 eV, of values near zero (0.08 eV without RPBE)", "signs": "agree"}, "rates": {"about": "By transition-state theory, at kT/h over the highest in free energy of the top and the two sides, with no tunnelling, diffusion or count of equivalent paths. Where two fragments meet, a constant is per site, and is to be multiplied by both coverages. The adsorbate's atoms vibrate harmonically on a rigid slab, with imaginary modes and those under 50 cm⁻¹ raised to that, which understates the entropy of what is loosely bound.", "°C": [200, 300, 400], "forward": {"rev-vdW-DF2_zero_point_change_to_the_top_eV": -0.02, "rev-vdW-DF2_prefactor_over_the_top_at_300_°C_per_s": "8.5e+12", "log10_rate_constant_per_s": {"rev-vdW-DF2": [8.1, 8.9, 9.6], "r²SCAN+rVV10": [8.3, 9.1, 9.7], "optB88-vdW": [8.2, 9.1, 9.7], "RPBE": [8.3, 9.2, 9.7], "range": [0.2, 0.3, 0.1], "range_without_RPBE": [0.2, 0.2, 0.1]}}, "backward": {"rev-vdW-DF2_zero_point_change_to_the_top_eV": -0.01, "rev-vdW-DF2_prefactor_over_the_top_at_300_°C_per_s": "6.3e+12", "log10_rate_constant_per_s": {"rev-vdW-DF2": [6.5, 7.6, 8.4], "r²SCAN+rVV10": [7.5, 8.4, 9.1], "optB88-vdW": [6.7, 7.8, 8.5], "RPBE": [7.3, 8.3, 9.0], "range": [1.0, 0.8, 0.7], "range_without_RPBE": [1.0, 0.8, 0.7]}}, "from_the_gas": {"about": "Of an ideal gas that is trapped at every collision, and then either leaves or takes this step, on 15 sites a nm².", "collisions_per_site_and_s_at_10_Pa": [5100.0, 4600.0, 4300.0], "log10_chance_per_collision": {"rev-vdW-DF2": [0.0, 0.0, 0.0], "r²SCAN+rVV10": [0.0, 0.0, 0.0], "optB88-vdW": [0.0, 0.0, 0.0], "RPBE": [0.0, 0.0, 0.0], "range": [0.0, 0.0, 0.0], "range_without_RPBE": [0.0, 0.0, 0.0]}}}, "in_rev-vdW-DF2": {"apart": {"MoOCl4*": "Mo to 2 Mo and 1 Si; Cl to 1 Mo (×2); Cl to 1 Si; O to 1 Mo and 1 Si", "MoCl4*": "Mo to 3 Mo and 1 Si; Cl to 1 Si (×2); Cl to 1 Mo (×2)", "O*": "O to 2 Mo and 1 Si"}, "along_the_path": {"before": {"eV_against_the_top_on_the_structures_mesh": -0.5, "parting_Mo1–O6_Å": 2.11, "bonded": "Mo to 2 Mo and 1 Si; Cl to 1 Mo (×2); Cl to 1 Si; O to 1 Mo and 1 Si"}, "top": {"eV_against_the_top_on_the_structures_mesh": 0.0, "parting_Mo1–O6_Å": 2.76, "bonded": "Mo to 2 Mo and 2 Si; Cl to 1 Mo (×2); Cl to 1 Si; O to 1 Mo and 1 Si"}, "after": {"eV_against_the_top_on_the_structures_mesh": -0.1, "parting_Mo1–O6_Å": 3.18, "bonded": "Mo to 2 Mo and 2 Si; Cl to 1 Mo (×2); Cl to 1 Si; O to 2 Mo and 1 Si"}}, "at_the_top": {"bonds_to_the_slab_Å": {"Mo1–Mo(s)": [2.49, 3.2], "Mo1–Si(s)": [2.58, 3.08], "Cl2–Mo(s)": [2.56], "Cl3–Si(s)": [2.2], "Cl4–Mo(s)": [2.51], "O6–Si(s)": [1.67], "O6–Mo(s)": [2.13]}, "own_bonds_Å": {"Mo1–Cl2": 2.4, "Mo1–Cl3": 2.62, "Mo1–Cl4": 2.56, "Mo1–Cl5": 2.33}, "bader_charge_e": -2.4, "bader_charges_e": {"Mo1": 1.15, "Cl2": -0.52, "Cl3": -0.65, "Cl4": -0.53, "Cl5": -0.49, "O6": -1.36}, "work_function_eV": {"clean": 4.7, "with_it": 5.44}, "d_band_centre_of_the_bonded_atoms_when_clean_eV": -0.28, "largest_move_of_a_slab_atom_Å": 0.21, "wavenumbers_cm-1": "138i 51 62 83 93 134 140 155 165 176 198 213 248 269 302 353 379 625", "structure_Å": "Mo1 0.00 0.00 1.73; Cl2 -0.64 2.29 2.05; Cl3 -2.55 -0.30 2.26; Cl4 2.51 -0.48 1.94; Cl5 0.11 -1.14 3.76; O6 0.16 -2.55 0.70; Mo(s) -0.20 -0.89 -0.59; Mo(s) -1.01 2.09 -0.48; Si(s) -2.59 -0.08 0.07; Si(s) 1.38 1.30 -0.03; Mo(s) 3.02 -0.66 -0.51; Si(s) 1.61 -3.01 0.02"}}, "run_times": ["a search for a fragment's poses with the learned potential PET-MAD (78 atoms): 909 s on 16 vCPUs (AMD EPYC).", "a search for a step's saddles with the learned potential PET-MAD (78 atoms): 770 s on 16 vCPUs (AMD EPYC).", "rev-vdW-DF2 search for a saddle and its ends in our DFT code, with the learned potential PET-MAD choosing the steps, 2 runs (78 atoms): 627 to 1,114 s each on 16 vCPUs (AMD EPYC).", "rev-vdW-DF2 relaxation of a slab in our DFT code (72 atoms): 31 s on 16 vCPUs (AMD EPYC).", "rev-vdW-DF2 single point on a slab in our DFT code, with a search for lower electronic states, 3 runs (72 to 78 atoms): 15 to 741 s each on 16 vCPUs (AMD EPYC, Intel Xeon).", "r²SCAN+rVV10 single point on a slab in our DFT code, with a search for lower electronic states, 2 runs (72 to 78 atoms): 108 to 247 s each on 16 vCPUs (AMD EPYC).", "optB88-vdW single point on a slab in our DFT code, with a search for lower electronic states, 2 runs (72 to 78 atoms): 43 to 86 s each on 16 vCPUs (AMD EPYC).", "RPBE single point on a slab in our DFT code, with a search for lower electronic states, 2 runs (72 to 78 atoms): 35 to 70 s each on 16 vCPUs (AMD EPYC).", "searches for saddles and their ends with a learned potential, and not DFT (78 atoms): 14 s on one shared H100.", "rev-vdW-DF2 force constants of an adsorbate by finite differences in our DFT code (78 atoms): 748 s on 16 vCPUs (AMD EPYC)."]}